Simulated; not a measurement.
{"formula": "Mg2FeIrO6", "space_group": "R3", "property": "orbital make-up of the electronic states", "method": {"name": "r²SCAN+U (U = 2.5 eV on Fe), with Löwdin's projections of the states", "program": "our DFT code", "known_error": "In our tests on eleven compounds of Cr to Ni, VASP's U, which acts on other orbitals than our DFT code's, gave the d states 1 to 9 points more of the valence edge, in one made the lowest empty state another band's, and moved the d states' centre up by up to 0.4 eV and the anion's p down by up to 0.6 in the five where those were compared, while another choice of orbitals often changes a share by 10 to 60% of itself."}, "notes": ["Our DFT code projects the states on free atoms' orbitals, made orthogonal by Löwdin's method, and our own script averages over energy, so counts and shares are approximate.", "A shell's centre is the mean energy of the middle 80% of its filled states, over all its element's atoms, and its marks are the means around their 10% and 90% points. Its count includes its share of the bonds, so a formally empty shell has one too.", "What a shell has below the lowest energy that is counted, as in the 2s bands of N, O and F, is left out, so its count can be short.", "Energies are from the Fermi level, and states are counted down to −12 eV. A shell may have gaps between its marks, so its centre is a mean and needn't be a level. Weight in a distant band can pull a mark far out, and the centre too.", "The U lowers the filled states of the shell that it acts on and raises the empty ones, so these figures depend on its size.", "Densities of states are of both spins, and are converged to about 5%, except beside narrow peaks and in dips. Those at the Fermi level are averaged over about 0.1 eV, so beside a steep edge they take in its tail.", "The rest of the states lies in shells that aren't named, such as most elements' outer s, or in no orbital, as between the atoms. Most metals' empty p shells aren't projected on, so their neighbours' counts and shares take in part of that weight.", "These states are calculated without spin–orbit coupling, which would split Ir 5d.", "The remaining notes are on the crystal's structure and ground state.", "The magnetic orders were compared without spin–orbit coupling, which is strong on Ir, and can change which is lowest.", "r²SCAN+U can choose the wrong magnetic order, or give one to a crystal that really has none."], "caution": "The crystal's structure or ground state is in some doubt; see the notes after the results.", "values": {"filled_shells": {"Fe 3d": {"electrons_per_atom": 5.7, "centre_eV": -6.72, "lower_mark_eV": -8.1, "upper_mark_eV": -2.8}, "Ir 5d": {"electrons_per_atom": 6.4, "centre_eV": -4.59, "lower_mark_eV": -7.4, "upper_mark_eV": -0.6}, "O 2p": {"electrons_per_atom": 5.1, "centre_eV": -4.02, "lower_mark_eV": -7.1, "upper_mark_eV": -1.8}}, "states_at_the_fermi_level_per_eV_per_atom": 0.081, "mean_states_per_eV_per_atom_in_ranges_from_the_fermi_level": {"−1.5 to 0 eV": 0.28, "−0.3 to 0 eV": 0.29, "0 to 0.3 eV": 0.31, "0 to 1.5 eV": 0.19}, "shares_at_the_fermi_level_percent": {"Ir 5d": 53, "O 2p": 41, "Fe 3d": 1, "the rest": 4}, "states_at_the_fermi_level_per_eV_per_atom_of_its_element": {"Fe 3d": 0.01, "Ir 5d": 0.43, "O 2p": 0.056}}, "structure": {"cell": {"a": 5.106, "c": 13.697}, "sites": [["Mg", "3a", 0, 0, 0], ["Mg", "3a", 0, 0, 0.4951], ["Fe", "3a", 0, 0, 0.2091], ["Ir", "3a", 0, 0, 0.6997], ["O", "9b", 0.0382, 0.3471, 0.7714], ["O", "9b", 0.0396, 0.6816, 0.2732]], "relaxed_in": "r²SCAN+U (U = 2.5 eV on Fe)", "starting_structure": "a calculated one from the Alexandria database"}, "ground_state": {"method": "r²SCAN+U", "program": "our DFT code", "energy_above_hull_meV_per_atom": 64, "magnetic_order": "ferrimagnetic", "kind_of_order_is_decided_in_this_method": false}, "notes_on_the_results": {"notes": ["Within 1.5 eV of the Fermi level the density of states, per eV and atom and averaged over about 0.1 eV, is highest (0.56) at the lower end of that range. Unaveraged, it is under 0.002, as in a gap or a very light band, from about +0.78 to +1.28 eV.", "The remaining notes are on the crystal's structure and ground state.", "The magnetic order is undecided, since the states that were compared may fill their orbitals differently.", "A distortion to a lower symmetry strains the crystal by up to 0.6% and shifts atoms by up to 0.04 Å, which is averaged out in the structure that is given.", "The electrons with a U may settle in several states, and this is the lowest that a search found in this cell.", "The crystal comes out as a metal with its U, which suits insulators: a U favours moments, and an order of charges or orbitals that would open a gap can be missed."]}, "run_times": {"this_property": ["Our DFT code, r²SCAN+U single point with density of states (10 atoms, 648 k-points, 3,840-point k-mesh for the density of states, spin-polarised): 4.1 min on 16 vCPUs (AMD EPYC)."]}}